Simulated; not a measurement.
{"formula": "Tb2O2Te", "space_group": "I4/mmm", "property": "electric field gradients and quadrupole couplings", "method": {"name": "r²SCAN", "program": "our DFT code", "known_error": "In our tests on 74 crystals, 83 quadrupole couplings of various elements lay typically 10% from the measured ones, and within 25% four times in five, though small ones can be far off."}, "notes": ["The gradients are for atoms at rest. Vzz is the tensor's principal value of largest size. A coupling is the size of eQVzz/h, for the isotope's tabulated quadrupole moment Q (Stone, IAEA, INDC(NDS)-0833, 2021).", "Spin–orbit coupling is left out, which can move the gradients at and beside Te. In our tests it moved some heavy elements' by next to nothing, and Bi's in Bi₂Se₃ by over half.", "Any hyperfine field from the 4f moments of Tb is left out.", "The remaining notes are on the crystal's structure and ground state.", "Tb is calculated as trivalent, with its 4f electrons held in the core, so their moment and levels are left out. Its PAW file is pslibrary's, regenerated with an added f projector that was set by agreement with VASP.", "The gap in r²SCAN is typically 20 to 30% too narrow, by our tests.", "The ground state's values with spin–orbit coupling are our DFT code's without it, plus the changes that VASP finds in r²SCAN, since our DFT code can't add it with our PAW files that hold 4f electrons in the core."], "values": {"sites": {"Tb": {"Vzz_1e21_V_per_m2": null}, "O": {"Vzz_1e21_V_per_m2": 0.79, "asymmetry": 0.0, "Vzz_axis": "along c", "isotope": "17O", "quadrupole_coupling_size_MHz": 0.487, "highest_NQR_line_MHz": 0.146}, "Te": {"Vzz_1e21_V_per_m2": -2.53, "asymmetry": 0.0}}}, "structure": {"cell": {"a": 3.932, "c": 12.508}, "sites": [["Tb", "4e", 0, 0, 0.3377], ["O", "4d", 0, 0.5, 0.25], ["Te", "2a", 0, 0, 0]], "relaxed_in": "r²SCAN", "starting_structure": "a measured one from the Crystallography Open Database"}, "ground_state": {"method": "r²SCAN", "program": "our DFT code", "energy_above_hull_meV_per_atom": 0, "magnetic_order_without_4f_moments": "none"}, "notes_on_the_results": {"notes": ["In 10²¹ V/m², Vzz comes out as +15.1 (asymmetry 0.00) at Tb. That isn't given as a value, since the 4f electrons are frozen as a round shell, which leaves out their own gradient.", "By Löwdin's projections, O's p orbital along the axis of Vzz holds 1.66 electrons, and the two across it 1.65 each on average. These counts move charge from anions to cations, so they compare only between sites with like neighbours, and to about 0.03 electron. In our tests an imbalance of under 0.2 electron followed the gradient poorly."]}, "run_times": {"this_property": ["Our DFT code, r²SCAN single point with electric field gradients (5 atoms, 400 k-points): 4 s on 4 vCPUs (AMD EPYC).", "Our DFT code, r²SCAN single point (5 atoms, 400 k-points): 6 s on 4 vCPUs (AMD EPYC).", "Together these used 40 vCPU-seconds."]}}